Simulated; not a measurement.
{"formula": "YNi2Sn3", "space_group": "I4/mmm", "property": "Mössbauer parameters", "of": {"nucleus": "119Sn"}, "method": {"name": "r²SCAN", "program": "dft", "known_error": "In our tests its isomer shifts missed 27 measured ones by 0.12 mm/s on average, and its splittings were typically a quarter off, and too large for tin(II)."}, "notes": ["The parameters are for atoms at rest. Velocities are for the γ ray of 23.87 keV. The splitting has the sign of eQVzz, for the excited level's tabulated quadrupole moment Q of −132 mb (Stone, IAEA, INDC(NDS)-0833, 2021). A site's number counts its element's sites in the structure's order.", "The isomer shift is against CaSnO₃ or SnO₂, from the density at the nucleus by a straight line that is fitted to the measured shifts of 27 sites. How well it ranks similar crystals hasn't been tested.", "Spin–orbit coupling is left out, which can move the gradients at and beside Sn. In our tests it moved some heavy elements' by next to nothing, and Bi's in Bi₂Se₃ by over half."], "values": {"sites": {"Sn1": {"isomer_shift_mm_per_s": 1.59, "quadrupole_splitting_mm_per_s": 0.02}, "Sn2": {"isomer_shift_mm_per_s": 1.91, "quadrupole_splitting_mm_per_s": -1.3, "Vzz_1e21_V_per_m2": 15.6, "asymmetry": 0.26, "Vzz_axis": "at right angles to c"}}, "mean_isomer_shift_mm_per_s": 1.8}, "structure": {"cell": {"a": 4.39, "c": 25.575}, "sites": [["Y", "4e", 0, 0, 0.1606], ["Ni", "4d", 0, 0.5, 0.25], ["Ni", "4e", 0, 0, 0.3964], ["Sn", "4e", 0, 0, 0.2999], ["Sn", "8g", 0, 0.5, 0.0566]], "relaxed_in": "r²SCAN", "starting_structure": "a guess, made by putting other elements into a structure that a learned potential had relaxed, and scaling its cell"}, "ground_state": {"method": "r²SCAN", "program": "dft", "energy_above_hull_meV_per_atom": 31, "magnetic_order": "none"}, "notes_on_the_results": {"notes": ["At Sn1, a coarser mesh of k-points changes the quadrupole splitting by 0.01 mm/s.", "So its gradient, in 10²¹ V/m², isn't given as a value: Vzz = −0.22 along c (towards a neighbouring Ni) and η = 0.", "By Löwdin's projections, Sn1's valence shell holds 1.39 s and 3.24 p electrons, of which the p orbital along the axis of Vzz holds 1.06 electrons, and the two across it 1.09 each on average; Sn2's valence shell holds 1.41 s and 2.76 p electrons, of which the p orbital along the axis of Vzz holds 0.83 electrons, and the two across it 0.96 each on average. These counts move charge from anions to cations, so they compare only between sites with like neighbours, and to about 0.03 electron. In our tests an imbalance of under 0.2 electron followed the gradient poorly. In a few test crystals an s electron was worth about +3.6 mm/s of shift, and a p electron −0.4."]}, "run_times": {"this_property": ["r²SCAN single point with electric field gradients (12 atoms, 800 k-points): 22 s on 16 vCPUs (Intel Xeon).", "r²SCAN single point with electric field gradients (12 atoms, 400 k-points): 55 s on 4 vCPUs (Intel Xeon).", "r²SCAN single point (12 atoms, 400 k-points): 91 s on 4 vCPUs (Intel Xeon).", "Together these used 16 vCPU-minutes."]}}